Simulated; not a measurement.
{"formula": "KBe2B3O7", "space_group": "C2/c", "property": "dielectric response", "method": {"name": "r²SCAN perturbation theory, at 0 K", "program": "dft", "known_error": "In our tests against measurements, in r²SCAN, electronic permittivities of main-group and closed-shell compounds were typically 4% too high (65 crystals), and static ones under 20 were 4% off (85, mostly measured at room temperature)."}, "notes": ["The indices and the reflectance, at normal incidence, hold well below the gap and above the vibrations, and the polarisability is by Clausius and Mossotti's relation. A single permittivity is a mean over directions, and the single index and the reflectance follow from the mean electronic permittivity. The principal indices are listed lowest first, and the birefringence is their spread.", "Tensors have x along a and y in the plane of a and b, and a Born tensor is that of the atom at its site's listed position, with a row for each direction of the field. An element's sites are numbered in the structure's order.", "The listed frequencies are harmonic, at Γ and transverse, with each degenerate set given once. Stability away from Γ wasn't calculated.", "The remaining notes are on the crystal's structure and ground state.", "The gap in r²SCAN is typically 20 to 30% too narrow, by our tests."], "values": {"static_permittivity": 4.86, "electronic_permittivity": 2.45, "ionic_permittivity": 2.41, "refractive_index": 1.56, "principal_refractive_indices": [1.505, 1.585, 1.602], "birefringence": 0.097, "reflectance_below_the_gap": 0.048, "electronic_polarisability_Å3_per_formula_unit": 10.8, "static_permittivity_tensor": [[4.95, 0, 0.14], [0, 4.86, 0], [0.14, 0, 4.77]], "electronic_permittivity_tensor": [[2.56, 0, 0.03], [0, 2.51, 0], [0.03, 0, 2.27]], "born_charges_e": [{"site": "K", "mean": 1.2, "tensor": [[1.23, 0, -0.05], [0, 1.23, 0], [-0.08, 0, 1.14]]}, {"site": "Be", "mean": 1.88, "tensor": [[1.68, -0.35, 0.1], [-0.12, 2.15, -0.01], [0.15, 0.03, 1.79]]}, {"site": "B1", "mean": 2.12, "tensor": [[2.88, 0, 0.13], [0, 2.46, 0], [0.24, 0, 1.02]]}, {"site": "B2", "mean": 2.11, "tensor": [[2.82, 0.2, 0.18], [0.49, 2.44, -0.52], [0.09, -0.72, 1.07]]}, {"site": "O1", "mean": -1.6, "tensor": [[-1.71, 0, -0.3], [0, -2.16, 0], [-0.34, 0, -0.94]]}, {"site": "O2", "mean": -1.55, "tensor": [[-2.61, 0.19, -0.24], [0.21, -1.24, -0.1], [-0.28, -0.11, -0.81]]}, {"site": "O3", "mean": -1.64, "tensor": [[-1.78, 0.71, 0.09], [0.66, -1.92, -0.28], [0.17, -0.36, -1.22]]}, {"site": "O4", "mean": -1.65, "tensor": [[-1.31, -0.04, -0.02], [-0.23, -2.2, 0.46], [-0.04, 0.46, -1.44]]}], "infrared_active_frequencies_cm-1": [82, 124, 142, 160, 162, 189, 201, 261, 293, 344, 369, 392, 416, 507, 534, 540, 591, 638, 657, 685, 692, 702, 741, 764, 773, 793, 878, 899, 1006, 1052, 1187, 1257, 1351, 1367, 1435, 1447], "permittivity_that_each_adds": [0.15, 0.22, 0.1, 0.15, 0.22, 0.0, 0.12, 0.02, 0.0, 0.01, 0.01, 0.0, 0.02, 0.01, 0.05, 0.02, 0.0, 0.05, 0.11, 0.06, 0.05, 0.19, 0.03, 0.04, 0.03, 0.11, 0.08, 0.1, 0.01, 0.0, 0.17, 0.04, 0.08, 0.1, 0.03, 0.03], "other_optical_frequencies_cm-1": [91, 103, 106, 120, 142, 157, 158, 211, 241, 254, 306, 357, 386, 406, 414, 428, 506, 519, 571, 572, 604, 633, 636, 694, 700, 763, 779, 793, 829, 874, 895, 1019, 1071, 1210, 1292, 1332, 1376, 1441, 1493], "highest_polar_longitudinal_frequency_cm-1": 1528}, "structure": {"cell": {"a": 10.395, "b": 8.984, "c": 6.531, "beta": 114.71}, "sites": [["K", "4e", 0, 0.1777, 0.25], ["Be", "8f", 0.1545, 0.2097, 0.843], ["B", "4e", 0, 0.5502, 0.25], ["B", "8f", 0.2485, 0.0193, 0.1836], ["O", "4e", 0, 0.7024, 0.25], ["O", "8f", 0.1142, 0.4661, 0.2643], ["O", "8f", 0.1502, 0.0705, 0.6969], ["O", "8f", 0.2211, 0.1658, 0.1174]], "relaxed_in": "r²SCAN", "starting_structure": "a measured one from the Crystallography Open Database"}, "ground_state": {"method": "r²SCAN", "program": "dft", "energy_above_hull_meV_per_atom": 8, "magnetic_order": "none"}, "notes_on_the_results": {"notes": ["Of the 2.41 that the ions add to the mean permittivity, 0.22 comes from the vibration at 124 cm⁻¹ (kinetic energy 53% K and 39% O) and 0.22 from that at 162 cm⁻¹ (73% K and 21% O). The lowest vibration that adds 0.1 or more is at 82 cm⁻¹ (67% O and 22% K), and adds 0.15. The polar vibrations' mean frequency, weighted by what each adds and taken over inverse squares, is 198 cm⁻¹.", "The lowest optical vibration's kinetic energy is 67% O and 22% K, and the highest one's 70% B and 29% O.", "The structure's symmetry forbids piezoelectricity."]}, "run_times": {"this_property": ["r²SCAN DFPT Γ-point phonons, permittivity and Born charges with their ground state (26 atoms, 36 k-points, further k-points of its own for the field's response): 35 s on 16 vCPUs (AMD EPYC)."]}}